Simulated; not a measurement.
{"formula": "La12Ni6Sb", "space_group": "Im-3", "property": "Bader charges", "method": {"name": "r²SCAN, with Bader's analysis of the density", "program": "our DFT code", "known_error": "In our tests on over 100 crystals, our DFT code's and VASP's mean charges of an element differed by 0.01 e in the median, and by about 0.3 e at most, in perchlorates, where our DFT code's match a calculation with all the electrons."}, "notes": ["A Bader charge is not an oxidation state: in a salt it's usually smaller, and in an alloy it also counts how the atoms share the space.", "Our own script averages the atoms' charges, and gives any maximum of the density on a bond between two like atoms of a non-metal or metalloid to those atoms.", "Electrons between the atoms, as in an electride, count as an atom's unless the density has a maximum there.", "The values leave out spin–orbit coupling."], "values": {"mean_charges_e": {"La": 0.89, "Ni": -1.4, "Sb": -1.85}, "mean_basin_volumes_Å3": {"La": 28.8, "Ni": 23.1, "Sb": 47.6}, "electrons_outside_the_atoms_per_formula_unit": 0.46}, "structure": {"cell": {"a": 10.244}, "sites": [["La", "24g", 0, 0.1816, 0.3132], ["Ni", "12e", 0.1245, 0, 0.5], ["Sb", "2a", 0, 0, 0]], "relaxed_in": "r²SCAN", "starting_structure": "a calculated one from the Alexandria database"}, "ground_state": {"method": "r²SCAN", "program": "our DFT code", "energy_above_hull_meV_per_atom": 12, "magnetic_order": "none"}, "notes_on_the_results": {"notes": ["The density has maxima away from the nuclei, whose 0.46 electrons per formula unit belong to no atom."]}, "run_times": {"this_property": ["Our DFT code, r²SCAN single point with Bader charges (19 atoms, 6×6×6 k-mesh): 14 s on 16 vCPUs (AMD EPYC)."]}}